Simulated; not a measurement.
{"formula": "Ti4VCo5", "space_group": "P4/mmm", "property": "electric field gradients and quadrupole couplings", "method": {"name": "r²SCAN", "program": "dft", "known_error": "In our tests on 74 crystals, none a known magnet or with a U, 83 quadrupole couplings lay typically 10% from the measured ones, but small ones can be far off, and in four salts with nearly degenerate d orbitals Fe's Mössbauer splittings were mostly 1.6 to 3 times too large."}, "notes": ["The gradients are for atoms at rest. Vzz is the tensor's principal value of largest size. A coupling is the size of eQVzz/h, for the isotope's tabulated quadrupole moment Q (Stone, IAEA, INDC(NDS)-0833, 2021). A site's number counts its element's sites in the structure's order.", "The gradients are those of the magnetic state, whose order, uneven filling of the orbitals or slight distortion can give a site a gradient or an asymmetry that the structure's symmetry forbids. Where it makes a site's atoms differ, the largest is given. An NQR line leaves out the hyperfine field of that order, which would split it.", "The remaining notes are on the crystal's structure and ground state.", "r²SCAN puts the magnetic metals Cr, Fe and Co too low in energy beside many of their compounds, so one that has been made can seem unstable, most of all where that element is among its competing phases.", "r²SCAN can give a metal moments that are too large, or that the real one lacks, and can choose the wrong order."], "values": {"sites": {"Ti1": {"Vzz_1e21_V_per_m2": -0.41, "asymmetry": 0.0, "isotope": "49Ti", "quadrupole_coupling_size_MHz": 2.45, "highest_NQR_line_MHz": 0.526}, "Ti2": {"Vzz_1e21_V_per_m2": 0.05, "asymmetry": 0.0, "isotope": "49Ti", "quadrupole_coupling_size_MHz": 0.287, "highest_NQR_line_MHz": 0.062}, "V": {"Vzz_1e21_V_per_m2": -0.18, "asymmetry": 0.0, "Vzz_axis": "along c", "isotope": "51V", "quadrupole_coupling_size_MHz": 0.225, "highest_NQR_line_MHz": 0.048}, "Co1": {"Vzz_1e21_V_per_m2": 0.31, "asymmetry": 0.0, "isotope": "59Co", "quadrupole_coupling_size_MHz": 3.17, "highest_NQR_line_MHz": 0.68}, "Co2": {"Vzz_1e21_V_per_m2": -0.65, "asymmetry": 0.0, "isotope": "59Co", "quadrupole_coupling_size_MHz": 6.55, "highest_NQR_line_MHz": 1.4}, "Co3": {"Vzz_1e21_V_per_m2": -0.03}}}, "structure": {"cell": {"a": 2.974, "c": 14.784}, "sites": [["Ti", "2g", 0, 0, 0.1951], ["Ti", "2g", 0, 0, 0.3984], ["V", "1a", 0, 0, 0], ["Co", "1d", 0.5, 0.5, 0.5], ["Co", "2h", 0.5, 0.5, 0.0967], ["Co", "2h", 0.5, 0.5, 0.2974]], "relaxed_in": "r²SCAN", "starting_structure": "a calculated one from the Alexandria database"}, "ground_state": {"method": "r²SCAN", "program": "dft", "energy_above_hull_meV_per_atom": 3, "magnetic_order": "ferromagnetic"}, "notes_on_the_results": {"notes": ["By Löwdin's projections, V's d orbitals hold 3.98 electrons, and dxy + dx²−y² − (dxz + dyz)/2 − dz² is −0.07, with z along the axis of Vzz. These counts move charge from anions to cations, so they compare only between sites with like neighbours, and to about 0.03 electron. A positive imbalance makes Vzz more positive, but uneven p orbitals, which aren't counted, often outweigh it.", "At Ti1, Ti2, Co1, Co2 and Co3, a coarser mesh of k-points may change the gradient by up to a quarter, or by 0.04 × 10²¹ V/m² where it is small.", "At Co3 the asymmetry comes out as 0.00, and 59Co's coupling and highest NQR line as 0.313 and 0.067 MHz. Only Vzz is given as a value, and it shows only that the gradient is near zero, since in a metal so small a one may be mostly the k-mesh's noise."]}, "run_times": {"this_property": ["r²SCAN single point with electric field gradients, 2 runs (10 atoms, spin-polarised): 53 s (1,350 k-points) and 92 s (3,136 k-points) on 16 vCPUs (AMD EPYC).", "r²SCAN single point (10 atoms, 676 k-points, spin-polarised): 1.7 min on 4 vCPUs (AMD EPYC).", "Together these used 45 vCPU-minutes."]}}